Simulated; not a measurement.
{"reaction": "Si(NMe2)3(hfac) → Si(NMe2)3 + hfac", "what": "Loss of hfac from tris(dimethylamino)(hexafluoroacetylacetonato)silane as a radical, in the gas", "ligands": {"NMe2": "dimethylamido", "hfac": "hexafluoroacetylacetonato"}, "about": "Each species is calculated as one uncharged molecule in vacuum, in its lowest form found, whatever its form in a real solid, liquid or vapour. Molecules are chosen to fill series, and some have never been made.", "series": ["Loss of hfac from M(NMe2)3(hfac) as a radical, in the gas", "Loss of X from Si(NMe2)3X as a radical, in the gas", "Loss of hfac from Si(hfac)Z3 as a radical, in the gas"], "method": {"program": "The DFT code, in Gaussian basis sets, with all electrons and scalar relativity (X2C).", "structures": "Shapes, conformers and spins were searched with the learned potential OrbMol-v2. The lowest few of each spin were then relaxed in PBE0-D3(BJ), which also gave the harmonic vibrations. That used x2c-TZVPPall on C and H, and the energies' basis on other atoms.", "energies": "Single points on those structures, each with a search for lower electronic states, in x2c-TZVPPall (quadruple zeta from K on) with added diffuse functions, and with no counterpoise correction. Open shells are unrestricted, and so is a singlet where that lowers it. Each species has the spin that is lowest in ωB97M-V, which is the main method. ωB97M(2) is a double hybrid.", "thermal_terms": "An ideal gas at 1 bar, of rigid rotors with PBE0-D3(BJ)'s unscaled harmonic vibrations. The entropy of modes under about 100 cm⁻¹ is damped by Grimme's formula. Only one conformer counts, so entropies and free energies of floppy molecules are rough. All the methods share these terms, and the spin–orbit shift.", "charges_and_bond_orders": "Intrinsic charges and spin populations come from the DFT code's own form of intrinsic atomic orbitals, and bond orders are Wiberg–Mayer indices in similar orbitals.", "spin_orbit_coupling": "Only degenerate radicals' first-order lowering is counted, from their PBE0 orbitals, or for a free atom from the DFT code's built-in PBE atom."}, "check_against_measurements": "This reaction counts as unchecked, as the check had too few cases like it. On 36 measured main-group bond enthalpies (nearly all to H, halogens or alkyls, and none of them to Ga or In), ωB97M-V is off by a mean of 10 kJ/mol (3.1%), and passes the marks that were set beforehand.", "check_of_the_search": "Of 139 random reactions that were searched again, with 2.5 times the effort and other random starts, 0 of 263 species and 2 of 32 saddles came out over 4 kJ/mol lower. The largest fall in a barrier was 41 kJ/mol (13%). The reaction enthalpies moved by a mean of 0.1 kJ/mol (0.04%). That leaves out 1 whose repeat hadn't ended.", "products_less_reactants": {"enthalpy_at_298_K_kJ_per_mol": {"ωB97M-V": 477.9, "PBE0-D3(BJ)": 444.3, "r²SCAN-D4": 437.0, "ωB97M(2)": 472.3}, "agreement": "The 4 values agree on its sign. They span 41 kJ/mol, or 9% of ωB97M-V's.", "its_parts_kJ_per_mol": {"ωB97M-V electronic energy": 492.8, "spin–orbit shift": 0.0, "PBE0-D3(BJ) zero-point energy": -17.0, "heating to 298 K": 2.1}, "PBE0-D3(BJ)_entropy_at_298_K_J_per_mol_K": 235, "ωB97M-V_Gibbs_energy_at_1_bar_kJ_per_mol": {"298 K": 408, "500 K": 359, "700 K": 310}, "D3(BJ)_dispersion's_part_of_PBE0's_value_kJ_per_mol": 31.3}, "the_broken_bond_in_PBE0-D3(BJ)": {"ligand": "hfac", "binds": "by 1 of its 2 possible donor atoms", "distances_Å": {"Si–O": [1.706, 3.446]}, "sum_of_those_bonds'_orders": 0.59, "relaxed_force_constant_N_per_m": 294, "ligand's_intrinsic_charge_e": -0.55, "ligand's_Bader_charge_e": -0.89, "electronic_energy_to_part_the_unrelaxed_fragments_kJ_per_mol": 506, "their_relaxation_afterwards_kJ_per_mol": {"the rest": -10, "the ligand": -37}}, "ceilings_on_the_rate": {"method": "A rough ceiling, as no path was searched: the equilibrium constant, times the rate at which the two products would rejoin if every collision of hard spheres 5 Å across did so, and at most kT/h. A barrier to rejoining, a change of spin or the need to line up makes the real rate lower, perhaps by powers of ten. It's the forward rate alone, in the high-pressure limit, so a small molecule at a reactor's pressure can be far slower, and a surface far faster. The rates aren't checked against measurements, and an error of 10 kJ/mol changes one 8-fold at 300 °C. The methods share their entropies, whose error can be tenfold too, and isn't in the spread.", "200 °C": {"log10_of_the_rate_per_s": {"ωB97M-V": -30.7, "PBE0-D3(BJ)": -27.0, "r²SCAN-D4": -26.2, "ωB97M(2)": -30.1}, "spread_across_methods_in_powers_of_ten": 4.5, "in_ωB97M-V": {"set_by": "the products' parting", "ΔH_kJ_per_mol": 477, "log10_of_the_prefactor_of_exp(−ΔH/RT)_per_s": 21.9}}, "300 °C": {"log10_of_the_rate_per_s": {"ωB97M-V": -21.5, "PBE0-D3(BJ)": -18.4, "r²SCAN-D4": -17.8, "ωB97M(2)": -21.0}, "spread_across_methods_in_powers_of_ten": 3.7, "in_ωB97M-V": {"set_by": "the products' parting", "ΔH_kJ_per_mol": 476, "log10_of_the_prefactor_of_exp(−ΔH/RT)_per_s": 21.9}}, "400 °C": {"log10_of_the_rate_per_s": {"ωB97M-V": -15.0, "PBE0-D3(BJ)": -12.4, "r²SCAN-D4": -11.8, "ωB97M(2)": -14.6}, "spread_across_methods_in_powers_of_ten": 3.2, "in_ωB97M-V": {"set_by": "the products' parting", "ΔH_kJ_per_mol": 475, "log10_of_the_prefactor_of_exp(−ΔH/RT)_per_s": 21.8}}}, "species": [{"species": "Si(NMe2)3(hfac)", "name": "tris(dimethylamino)(hexafluoroacetylacetonato)silane", "formula": "C11H19F6N3O2Si", "spin": "singlet", "starts_relaxed": {"by the learned potential": 40, "by DFT, until clearly higher": 3}, "in_PBE0-D3(BJ)": {"bonds_to_the_centre": [{"ligand": "NMe2", "count": 3, "distances_Å": {"Si–N": 1.697}, "bond_order": 0.86, "relaxed_force_constant_N_per_m": 462, "ligand's_intrinsic_charge_e": -0.34}, {"ligand": "hfac", "count": 1, "binds": "by 1 of its 2 possible donor atoms", "distances_Å": {"Si–O": [1.706, 3.446]}, "sum_of_those_bonds'_orders": 0.59, "relaxed_force_constant_N_per_m": 294, "ligand's_intrinsic_charge_e": -0.55}], "angles_degrees": {"N–Si–N": [109, 113, 116], "N–Si–O": [102, 106, 111]}, "centre's_charge_e": {"intrinsic": 1.56, "Bader": 3.18}, "dipole_moment_D": 2.9, "highest_filled_level_eV": -6.47, "orbital_gap_eV": 3.92, "zero_point_energy_kJ_per_mol": 834.2, "entropy_at_298_K_J_per_mol_K": 736, "strongest_harmonic_infrared_bands_[cm⁻¹,km/mol]": [[1036, 460], [1230, 312], [1242, 483], [1294, 434], [1685, 354]], "atoms_Å": "Si 0.000 0.000 0.000; C -2.732 -0.193 0.336; N -1.446 0.192 0.867; C -1.492 0.633 2.239; H -3.181 -1.008 0.917; H -3.437 0.648 0.351; H -2.639 -0.529 -0.698; H -0.496 0.907 2.582; H -1.869 -0.151 2.905; H -2.145 1.509 2.344; C 2.145 -0.168 1.780; N 1.398 0.554 0.778; C 1.829 1.921 0.612; H 3.211 -0.186 1.521; H 2.053 0.300 2.769; H 1.788 -1.190 1.863; H 2.895 1.963 0.357; H 1.684 2.511 1.526; H 1.273 2.404 -0.193; C -1.125 1.717 -1.878; N -0.201 0.662 -1.552; C 0.727 0.361 -2.616; H -0.597 2.637 -2.164; H -1.769 1.435 -2.720; H -1.760 1.947 -1.024; H 0.199 0.034 -3.519; H 1.331 1.239 -2.881; H 1.408 -0.437 -2.321; F -1.710 -5.235 2.726; C -1.930 -3.924 2.892; F -1.812 -3.640 4.176; F -3.194 -3.676 2.519; C -0.951 -3.089 2.024; O -0.240 -2.284 2.569; C -1.020 -3.403 0.609; C -0.402 -2.709 -0.364; C -0.536 -3.169 -1.812; F 0.666 -3.288 -2.379; F -1.230 -2.270 -2.520; F -1.160 -4.341 -1.926; O 0.354 -1.652 -0.240; H -1.610 -4.259 0.316"}}, {"species": "Si(NMe2)3", "name": "tris(dimethylamido)silicon", "formula": "C6H18N3Si", "spin": "doublet", "⟨S²⟩_in_ωB97M-V": 0.752, "starts_relaxed": {"by the learned potential": 32, "by DFT, until clearly higher": 1}, "in_PBE0-D3(BJ)": {"bonds_to_the_centre": [{"ligand": "NMe2", "count": 3, "distances_Å": {"Si–N": 1.728}, "bond_order": 0.89, "relaxed_force_constant_N_per_m": 370, "ligand's_intrinsic_charge_e": -0.33}], "angles_degrees": {"N–Si–N": [108, 110]}, "centre's_charge_e": {"intrinsic": 1.02, "Bader": 2.32}, "centre's_intrinsic_spin_population": 0.68, "dipole_moment_D": 0.96, "highest_filled_level_eV": -4.45, "orbital_gap_eV": 3.3, "zero_point_energy_kJ_per_mol": 650.1, "entropy_at_298_K_J_per_mol_K": 510, "strongest_harmonic_infrared_bands_[cm⁻¹,km/mol]": [[1016, 439], [1243, 182], [1325, 171], [2982, 630], [3016, 274]], "atoms_Å": "Si 0.000 0.000 0.000; C -2.294 -1.256 -1.024; N -1.234 -1.208 -0.052; C -1.082 -2.426 0.703; H -3.261 -1.434 -0.537; H -2.355 -0.309 -1.560; H -2.146 -2.060 -1.758; H -0.238 -2.343 1.391; H -0.901 -3.293 0.054; H -1.980 -2.638 1.297; C 0.064 0.941 -2.590; N -0.280 1.191 -1.214; C -0.769 2.521 -0.964; H -0.813 1.019 -3.247; H 0.477 -0.064 -2.700; H 0.816 1.653 -2.955; H -0.973 2.652 0.098; H -1.700 2.715 -1.516; H -0.042 3.284 -1.272; C 1.098 1.516 2.009; N -0.021 0.727 1.562; C -1.047 0.552 2.556; H 1.855 1.578 1.225; H 1.572 1.080 2.899; H 0.791 2.539 2.265; H -0.662 0.051 3.454; H -1.862 -0.047 2.151; H -1.459 1.520 2.874"}}, {"species": "hfac", "name": "the neutral radical of the hexafluoroacetylacetonato ligand", "formula": "C5HF6O2", "smiles": "[O]C(=CC(=O)C(F)(F)F)C(F)(F)F", "spin": "doublet", "⟨S²⟩_in_ωB97M-V": 0.775}], "run_times": ["search over shapes, conformers and spins, with the learned potential OrbMol-v2, 3 runs (14 to 42 atoms): 67 to 371 s each on 4 vCPUs (AMD EPYC).", "PBE0-D3(BJ) relaxations and vibrations, in the DFT code, 2 runs (28 to 42 atoms): 95 to 4,941 s each on 16 vCPUs (AMD EPYC, Intel Xeon).", "single points in four functionals, with PBE0's charges and bond orders, in the DFT code, 2 runs (28 to 42 atoms): 55 to 394 s each on 16 vCPUs (AMD EPYC).", "PBE0-D3(BJ) relaxations and vibrations, in the DFT code (14 atoms): 222 s on 8 vCPUs (AMD EPYC).", "single points in four functionals, with PBE0's charges and bond orders, in the DFT code (14 atoms): 73 s on 8 vCPUs (AMD EPYC).", "PBE0-D3(BJ) single points of the two unrelaxed fragments, in the DFT code (14 atoms): 19 s on 16 vCPUs (AMD EPYC)."]}